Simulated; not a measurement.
{"title": "H* + H* → H₂(g), at the two atoms of one dimer (Ga–H and P–H) on GaP(001)-2×4 with mixed dimers", "sort": "recombinative desorption", "process": "epitaxy on GaP from the vapour, or its doping, pretreatment or contamination", "equation": "H* + H* → H₂(g)", "surface": "GaP(001)-2×4 with mixed dimers: one Ga–P dimer on a whole layer of paired Ga atoms. It is clean but for the reacting site. The site is the two atoms of one dimer (Ga and P), which each bear H. In the equation, * marks a group on the surface.", "series": [{"series": "recombinative desorption, as the crystal changes (reaction: H* + H* → H₂(g); face: (001)-2×4 with mixed dimers; cover of the other sites: none; site: the two atoms of one dimer)", "what_changes": "the crystal", "here": "GaP, at the two atoms of one dimer (Ga–H and P–H)"}, {"series": "recombinative desorption, as the reaction changes (crystal: GaP; face: (001)-2×4 with mixed dimers; cover of the other sites: none; site: the two atoms of one dimer)", "what_changes": "the reaction", "here": "H* + H* → H₂(g), at the two atoms of one dimer (Ga–H and P–H)"}, {"series": "recombinative desorption, as the face changes (reaction: H* + H* → H₂(g); crystal: GaP; cover of the other sites: none)", "what_changes": "the face", "here": "(001)-2×4 with mixed dimers, at the two atoms of one dimer (Ga–H and P–H)"}], "method": {"slab": "The slab has 7 atomic layers, and was built at the bulk's r²SCAN+rVV10 lattice constants. Its lowest two layers are held, as is the underside's ending of H on three dangling bonds in four. The top's reconstruction and cover were chosen, and weren't tested against others. For this record DFT relaxed all but the 56 held atoms of the slab's 126 (Ga₅₀P₅₀H₂₆), in a periodic cell of 15.38 by 15.38 Å at 90° (2.36 nm²) that is 25 Å high.", "dft": "Plane-wave PAW DFT in our DFT code, with a cutoff of 510 eV (around which the plane waves fade out), the single k-point (0.25, 0.25), Gaussian smearing of 0.02 eV and a dipole correction. Each gas is one molecule in a box, at the same cutoff. Structures were converged on r²SCAN+rVV10's own forces, to 0.03 eV/Å unless a doubt says otherwise, by our optimiser, in which a learned potential only chooses the next point. Each energy is then a single point with a search for lower electronic states, magnetic ones included. The values in HSE06-D3(BJ), rev-vdW-DF2, RPBE and ωB97M-V are such single points on r²SCAN+rVV10's structures, and not those methods' own minima or saddles. RPBE has no dispersion term, so can put a state that dispersion binds, as it does a large adsorbed molecule, far too high.", "search": "Paths were searched with the potential PET-MAD (PET-MAD-S 1.6, learned from r²SCAN without spin), with D3(BJ) added. From 1 choice of reacting atoms it relaxed 95 poses with the bonds half made, tried to climb from 1 of them to saddles, and drove the bonds from 10 other starts, and found 11 paths, repeats included. One of the lowest paths was then tried in DFT. Each saddle has a negative curvature in DFT, and was followed down on both sides. A lower path, or another reaction altogether, may exist.", "zero_point_terms": "They are harmonic, from the vibrations of 8 atoms at and around the reacting bonds, with all the others held. Each is for r²SCAN+rVV10's own states, and needn't suit a method whose value is between others.", "warnings": "The optimiser's points go through the program's interface for dynamics, which can warn of a trajectory's energy whenever the search jumps to an unrelated structure. A real change of electronic state at a given structure shows against its single point, and is then listed as a doubt."}, "known_errors": ["This sort of step missed our check against measurements. Against 6 measured barriers to the desorption of H₂ from Si, Ge and diamond, and of HCl and HBr from Ge, with zero-point terms added and the lowest of our mechanisms for each, r²SCAN+rVV10 was off by 0.33 eV on average (15% of their mean size), and too high in 4. On the same structures the error was 0.34 eV (15%) in HSE06-D3(BJ), 0.43 eV (19%) in rev-vdW-DF2, 0.49 eV (21%) in RPBE. Of 8 differences over 0.3 eV between those cases, r²SCAN+rVV10 had the right sign in 8, and was off by 0.63 eV (39%) on average. Most of the references rest on desorption peaks with an assumed prefactor, and are uncertain by about 15%. The largest misses, on diamond, are each for one mechanism. ", "In 94 random steps of this kind, a second search with two to four times the tries found a path more than 0.1 eV lower, or one with no barrier, in 6, where barriers averaged 1.0 eV. Six slower ones hadn't ended, and neither search can find a mechanism that wasn't among its routes.", "On our structures, mostly of non-metals, VASP's single points repeated 133 of r²SCAN+rVV10's barriers to 0.008 eV on average (1% of their mean size), and 159 reaction energies to 0.012 eV (1%). A finer k-mesh moved such values by under 0.01 eV on average (under 1%), and by 0.17 eV at most.", "Energies are electronic ones, extrapolated to no smearing, with no zero-point, thermal or entropy terms and no spin–orbit coupling. They hold for this slab and coverage, and the slab's size wasn't varied for this case."], "doubts": ["Some of these results are doubtful; see the notes after them."], "reacting_bonds": {"site_and_mechanism": "the two groups join and leave", "bonds_to_form": ["H125–H126"], "bonds_to_break": ["Ga2–H125", "P3–H126"]}, "outcome": "One saddle was found on the path.", "values": [{"quantity": "barrier", "definition": "The energy of the saddle less that of the surface before the step. The path itself starts 0.53 eV above the latter, and no barrier between those two was calculated.", "eV": {"r²SCAN+rVV10": 1.38, "HSE06-D3(BJ)": 1.44, "rev-vdW-DF2": 1.33, "RPBE": 1.35, "ωB97M-V": 1.66}, "agreement": "The slab's 4 methods with dispersion span 0.33 eV, or 24% of r²SCAN+rVV10's value.", "zero_point_term_to_add_eV": {"r²SCAN+rVV10": -0.1}}, {"quantity": "reverse barrier", "definition": "The energy of the saddle less that of the path's end.", "eV": {"r²SCAN+rVV10": 0.86, "HSE06-D3(BJ)": 0.9, "rev-vdW-DF2": 0.96, "RPBE": 1.03, "ωB97M-V": 1.12}, "agreement": "The slab's 4 methods with dispersion span 0.26 eV, or 30% of r²SCAN+rVV10's value.", "zero_point_term_to_add_eV": {"r²SCAN+rVV10": -0.03}}, {"quantity": "reaction energy", "definition": "The energy of the products apart less that of the surface before the step. It's negative where the step releases energy. The surface after is the lowest of 2 relaxed forms.", "eV": {"r²SCAN+rVV10": 0.58, "HSE06-D3(BJ)": 0.61, "rev-vdW-DF2": 0.4, "RPBE": 0.28, "ωB97M-V": 0.62}, "agreement": "The slab's 4 methods with dispersion agree on the sign, and span 0.22 eV, or 38% of r²SCAN+rVV10's value. RPBE, without dispersion, has the same sign as r²SCAN+rVV10.", "zero_point_term_to_add_eV": {"r²SCAN+rVV10": -0.13}}, {"quantity": "reaction energy before anything leaves", "definition": "The energy of the path's end less that of the surface before the step.", "eV": {"r²SCAN+rVV10": 0.51, "HSE06-D3(BJ)": 0.53, "rev-vdW-DF2": 0.37, "RPBE": 0.32, "ωB97M-V": 0.54}, "agreement": "The slab's 4 methods with dispersion agree on the sign, and span 0.17 eV, or 33% of r²SCAN+rVV10's value. RPBE, without dispersion, has the same sign as r²SCAN+rVV10.", "zero_point_term_to_add_eV": {"r²SCAN+rVV10": -0.07}}, {"quantity": "desorption energy of what leaves", "definition": "The energy of the products apart less that of the path's end. It includes the surface's relaxation afterwards, and no barrier to it was searched for.", "eV": {"r²SCAN+rVV10": 0.06, "HSE06-D3(BJ)": 0.08, "rev-vdW-DF2": 0.04, "RPBE": -0.04, "ωB97M-V": 0.09}, "agreement": "The slab's 4 methods with dispersion agree on the sign, and span 0.05 eV. RPBE, without dispersion, has the opposite sign to r²SCAN+rVV10.", "zero_point_term_to_add_eV": {"r²SCAN+rVV10": -0.06}}], "rate_constants": {"about": "log₁₀ of rates in s⁻¹ over one saddle at one site, by harmonic transition-state theory. Each takes its method's energies, and r²SCAN+rVV10's quantum vibrations of the atoms that the zero-point terms cover, with those under 50 cm⁻¹ raised to that. The spread is that of the methods with dispersion. It isn't the whole error, since tunnelling, other paths, anharmonic motion and the other atoms' entropy are left out. None is given where a barrier is too low for the theory, or from a molecule that the method binds by under 3kT. They haven't been checked against measurements, and aren't rates of growth or etching.", "tables": [{"of": "From the surface before the step over the saddle.", "rates": [{"celsius": 400, "log10_per_second": {"r²SCAN+rVV10": 3.4, "HSE06-D3(BJ)": 3.0, "rev-vdW-DF2": 3.8, "RPBE": 3.7, "ωB97M-V": 1.3}, "spread_in_decades": 2.5}, {"celsius": 550, "log10_per_second": {"r²SCAN+rVV10": 5.2, "HSE06-D3(BJ)": 4.8, "rev-vdW-DF2": 5.5, "RPBE": 5.4, "ωB97M-V": 3.5}, "spread_in_decades": 2.0}, {"celsius": 700, "log10_per_second": {"r²SCAN+rVV10": 6.4, "HSE06-D3(BJ)": 6.1, "rev-vdW-DF2": 6.7, "RPBE": 6.6, "ωB97M-V": 5.0}, "spread_in_decades": 1.7}]}]}, "states": {"about": "All of these are r²SCAN+rVV10's, unless a key names another method. An atom's number is its place in the cell, and a bonded neighbour is any atom within about 1.3 times the sum of the covalent radii, which at a saddle can be a mere contact. Energies count from the surface before the step, with any arriving gas far away. An imaginary wavenumber is from DFT's curvature along a direction that the optimiser's model gave, so its size is a lower limit. Stiff vibrations are the harmonic ones above 1300 cm⁻¹, of the atoms around the reacting bonds alone. A slab's gap and edges are those of the whole thin slab at its k-points, surface states and underside included, so they aren't the material's own. Those points omit Γ, so they can overstate even the slab's gap, and serve only to compare states. Where a molecule has no bound empty level, its LUMO is a state of its box. The dipole is the whole cell's, and is positive where its positive end is on top.", "in_order": [{"state": "the surface before the step", "is": "a minimum", "energy_eV": 0.0, "lengths_Å": {"H125–H126": 3.42, "Ga2–H125": 1.56, "P3–H126": 1.42}, "stiff_vibrations_per_cm": [1926, 2400], "bonded_neighbours_Å": {"Ga2": "H125 1.56, P3 2.51, Ga11 2.51, Ga10 2.52", "P3": "H126 1.42, Ga15 2.43, Ga14 2.43, Ga2 2.51", "H125": "Ga2 1.56", "H126": "P3 1.42"}, "bader_charges_e": {"Ga2": 0.59, "P3": -0.07, "H125": -0.37, "H126": -0.5}, "gap_eV": {"r²SCAN+rVV10": 1.48, "HSE06-D3(BJ)": 1.94}, "band_edges_from_the_vacuum_eV": {"r²SCAN+rVV10": {"highest_filled": -4.91, "lowest_empty": -3.43}, "HSE06-D3(BJ)": {"highest_filled": -5.08, "lowest_empty": -3.14}}, "dipole_e_Å": -0.31}, {"state": "the path's start", "is": "a minimum", "energy_eV": 0.53, "lengths_Å": {"H125–H126": 2.74, "Ga2–H125": 1.56, "P3–H126": 1.44}, "other_bonds_since_the_reactants": "Ga2–P3 parted"}, {"state": "the saddle", "is": "a saddle", "energy_eV": 1.38, "lengths_Å": {"H125–H126": 1.11, "Ga2–H125": 1.71, "P3–H126": 1.71}, "angles_deg": {"Ga2–H125–H126": 81, "P3–H126–H125": 155}, "imaginary_wavenumber_per_cm": 1135, "stiff_vibrations_per_cm": [1554], "bonded_neighbours_Å": {"Ga2": "H125 1.71, H126 1.89, Ga11 2.50, Ga10 2.50, P3 2.58", "P3": "H126 1.71, Ga15 2.39, Ga14 2.39, Ga2 2.58", "H125": "Ga2 1.71", "H126": "P3 1.71, Ga2 1.89"}, "bader_charges_e": {"Ga2": 0.5, "P3": -0.76, "H125": -0.32, "H126": 0.09}, "gap_eV": {"r²SCAN+rVV10": 1.51, "HSE06-D3(BJ)": 1.97}, "dipole_e_Å": -0.32}, {"state": "the path's end", "is": "a minimum", "energy_eV": 0.51, "lengths_Å": {"H125–H126": 0.75, "Ga2–H125": 2.69, "P3–H126": 3.38}, "stiff_vibrations_per_cm": [4337], "bonded_neighbours_Å": {"Ga2": "P3 2.38, Ga11 2.51, Ga10 2.51", "P3": "Ga2 2.38, Ga15 2.38, Ga14 2.39", "H125": "H126 0.75", "H126": "H125 0.75"}, "bader_charges_e": {"Ga2": 0.44, "P3": -0.79, "H125": 0.0, "H126": 0.0}, "gap_eV": {"r²SCAN+rVV10": 1.49, "HSE06-D3(BJ)": 1.95}, "dipole_e_Å": -0.23}, {"state": "the surface after the step", "is": "a minimum", "bonded_neighbours_Å": {"Ga2": "P3 2.37, Ga11 2.51, Ga10 2.51", "P3": "Ga2 2.37, Ga15 2.38, Ga14 2.39"}, "bader_charges_e": {"Ga2": 0.42, "P3": -0.79}, "gap_eV": {"r²SCAN+rVV10": 1.49, "HSE06-D3(BJ)": 1.94}, "band_edges_from_the_vacuum_eV": {"r²SCAN+rVV10": {"highest_filled": -4.89, "lowest_empty": -3.41}, "HSE06-D3(BJ)": {"highest_filled": -5.05, "lowest_empty": -3.11}}, "dipole_e_Å": -0.3}, {"state": "the leaving gas", "is": "a molecule of H₂", "lengths_Å": {"H125–H126": 0.74}, "stiff_vibrations_per_cm": [4432], "bonded_neighbours_Å": {"H125": "H126 0.74", "H126": "H125 0.74"}, "bader_charges_e": {"H125": 0.0, "H126": 0.0}, "homo_lumo_gap_eV": {"r²SCAN+rVV10": 10.91, "HSE06-D3(BJ)": 11.49}}]}, "structures": {"about": "Positions in Å of the reacting groups and the atoms that hold them, with the vacuum along +z. The slab is periodic in its plane, so two bonded atoms may be printed a cell apart. The minima and saddles are r²SCAN+rVV10's.", "the path's start": "Ga2 7.75 5.85 15.20; P3 7.75 9.63 15.13; Ga10 5.70 5.76 13.78; Ga11 9.80 5.79 13.78; Ga14 5.91 9.60 13.60; Ga15 9.59 9.58 13.60; H125 7.75 5.86 16.76; H126 7.73 8.22 15.37", "the saddle": "Ga2 7.75 6.55 14.94; P3 7.75 9.14 15.00; Ga10 5.65 5.84 13.79; Ga11 9.85 5.86 13.78; Ga14 5.85 9.53 13.60; Ga15 9.64 9.52 13.60; H125 7.75 6.90 16.62; H126 7.75 7.94 16.22", "the path's end": "Ga2 7.75 6.77 14.73; P3 7.75 9.12 15.11; Ga10 5.63 5.82 13.80; Ga11 9.87 5.84 13.79; Ga14 5.94 9.54 13.61; Ga15 9.55 9.52 13.61; H125 7.76 5.89 17.28; H126 7.76 6.63 17.39"}, "notes_on_the_results": {"doubts": ["As relaxed, the path's start differs from the surface as it was built and described: it has lost 1 Ga–P bond.", "The path's start lies 0.53 eV above the surface before the step. No path up to it was converged, so a higher saddle may lie there."]}, "run_times": ["relaxations with the learned potential PET-MAD and D3(BJ) (126 atoms): 54 s on 8 vCPUs (Intel Xeon).", "search for the step's paths with the learned potential PET-MAD and D3(BJ) (126 atoms): 680 s on 16 vCPUs (AMD EPYC).", "r²SCAN+rVV10 relaxation in our DFT code, with the learned potential PET-MAD choosing the steps, 3 runs (124 to 126 atoms): 67 to 337 s each on 16 vCPUs (AMD EPYC, AMD EPYC 9755, Intel Xeon 6975P-C).", "r²SCAN+rVV10 single point in our DFT code, with a search for lower electronic states, 7 runs (124 to 126 atoms): 132 to 653 s each on 16 vCPUs (AMD EPYC, Intel Xeon).", "r²SCAN+rVV10 search for saddles and their ends in our DFT code, with the learned potential PET-MAD choosing the steps (126 atoms): 511 s on 16 vCPUs (AMD EPYC).", "r²SCAN+rVV10 relaxation of a molecule in our DFT code, with the learned potential PET-MAD choosing the steps (2 atoms): 25 s on 8 vCPUs (Intel Xeon).", "r²SCAN+rVV10 single point of a molecule in our DFT code, with a search for lower electronic states (2 atoms): 31 s on 8 vCPUs (Intel Xeon).", "rev-vdW-DF2 single point of a molecule in our DFT code, with a search for lower electronic states (2 atoms): 20 s on 8 vCPUs (Intel Xeon).", "RPBE single point of a molecule in our DFT code, with a search for lower electronic states (2 atoms): 12 s on 8 vCPUs (Intel Xeon).", "HSE06-D3(BJ) single point of a molecule in our DFT code, with a search for lower electronic states (2 atoms): 22 s on 8 vCPUs (Intel Xeon).", "ωB97M-V single point of a molecule in our DFT code, with a search for lower electronic states (2 atoms): 69 s on 8 vCPUs (Intel Xeon).", "rev-vdW-DF2 single point in our DFT code, with a search for lower electronic states (126 atoms): 161 s on 16 vCPUs (Intel Xeon).", "RPBE single point in our DFT code, with a search for lower electronic states (126 atoms): 60 s on 16 vCPUs (AMD EPYC).", "HSE06-D3(BJ) single point in our DFT code, with a search for lower electronic states (126 atoms): 934 s on 16 vCPUs (AMD EPYC).", "a run of our DFT code that needed more memory, 2 runs (124 to 126 atoms): 1,025 to 1,135 s each on 16 vCPUs (AMD EPYC).", "ωB97M-V single point in our DFT code, with a search for lower electronic states (126 atoms): 1,653 s on 32 vCPUs (Intel Xeon).", "rev-vdW-DF2 single points on 3 structures in our DFT code, with a search for lower electronic states (126 atoms): 380 s on 16 vCPUs (AMD EPYC).", "RPBE single points on 3 structures in our DFT code, with a search for lower electronic states (126 atoms): 252 s on 16 vCPUs (AMD EPYC).", "HSE06-D3(BJ) single points on 3 structures in our DFT code, with a search for lower electronic states (126 atoms): 5,138 s on 16 vCPUs (Intel Xeon).", "ωB97M-V single points on 3 structures in our DFT code, with a search for lower electronic states (126 atoms): 10,863 s on 32 vCPUs (Intel Xeon).", "r²SCAN+rVV10 force constants by finite differences in our DFT code, 4 runs (124 to 126 atoms): 858 to 1,662 s each on 16 vCPUs (AMD EPYC, Intel Xeon).", "r²SCAN+rVV10 force constants by finite differences in our DFT code (2 atoms): 54 s on 8 vCPUs (Intel Xeon)."]}